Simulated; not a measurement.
{"formula": "Ag6InSb", "space_group": "P4/mmm", "property": "Mössbauer parameters", "of": {"nucleus": "121Sb"}, "method": {"name": "r²SCAN", "program": "dft", "known_error": "In our tests its isomer shifts missed 16 measured ones by 0.5 mm/s on average, and its quadrupole couplings missed 83 measured ones of various elements, three of them Sb's, by 10% in the median."}, "notes": ["The parameters are for atoms at rest. Velocities are for the γ ray of 37.13 keV. The coupling is eQVzz, for the ground level's tabulated quadrupole moment Q of −543 mb (Stone, IAEA, INDC(NDS)-0833, 2021).", "The isomer shift is against InSb, from the density at the nucleus by a straight line that is fitted to the measured shifts of 16 sites. In our tests that line put InSb itself at +0.47 mm/s, and not at zero. How well it ranks similar crystals hasn't been tested.", "Spin–orbit coupling is left out, which can move the gradients at and beside In and Sb. In our tests it moved some heavy elements' by next to nothing, and Bi's in Bi₂Se₃ by over half."], "structure": {"cell": {"a": 4.197, "c": 8.561}, "sites": [["Ag", "1a", 0, 0, 0], ["Ag", "1b", 0, 0, 0.5], ["Ag", "4i", 0, 0.5, 0.2442], ["In", "1c", 0.5, 0.5, 0], ["Sb", "1d", 0.5, 0.5, 0.5]], "relaxed_in": "r²SCAN", "starting_structure": "a calculated one from the Alexandria database"}, "values": {"sites": {"Sb": {"isomer_shift_mm_per_s": -1.26, "quadrupole_coupling_mm_per_s": -1.24, "Vzz_1e21_V_per_m2": 2.83, "asymmetry": 0, "Vzz_axis": "along c"}}}, "ground_state": {"method": "r²SCAN", "program": "dft", "energy_above_hull_meV_per_atom": 64, "magnetic_order": "none"}, "notes_on_the_results": {"notes": ["By Löwdin's projections, Sb's valence shell holds 1.81 s and 3.93 p electrons, of which the p orbital along the axis of Vzz holds 1.30 electrons, and the two across it 1.32 each on average. These counts move charge from anions to cations, so they compare only between sites with like neighbours, and to about 0.03 electron. In our tests an imbalance of under 0.2 electron followed the gradient poorly. In a few test crystals an s electron was worth about −19 mm/s of shift, and a p electron +1."]}, "run_times": {"this_property": ["r²SCAN single point with electric field gradients (8 atoms, 2,700 k-points): 18 s on 16 vCPUs (Intel Xeon).", "r²SCAN single point with electric field gradients (8 atoms, 1,210 k-points): 33 s on 4 vCPUs (Intel Xeon).", "r²SCAN single point (8 atoms, 576 k-points): 74 s on 4 vCPUs (Intel Xeon).", "Together these used 12 vCPU-minutes."]}}